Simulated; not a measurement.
{"formula": "Rb3Ti2Cl9", "space_group": "Cmc2_1", "property": "refractive index and optical absorption", "method": {"name": "r²SCAN+U+rVV10 by independent particles, moved to HSE06's gap, without excitons, local fields, phonons or spin–orbit coupling", "program": "dft", "known_error": "We have no test on magnets, and in our tests on 54 other crystals with direct gaps over 1.2 eV, it missed the refractive index measured below the gap by 3% on average."}, "notes": ["In a magnet one shift for all transitions is crude, and those within an ion's own shell, which colour many such crystals, are missing.", "HSE06 can hold up moments and open a false gap in a compound that is really a metal, as many with one d electron or a mixed valence are.", "The onsets share the error of HSE06's gap. In our tests on 44 magnetic insulators of 3d metals, HSE06 missed the measured gap, mostly an edge of absorption, by 0.7 eV on average, and was usually too wide.", "Coordinates of k are in the reciprocal axes of the conventional cell.", "The remaining notes are on the crystal's structure and ground state.", "In our tests on five chlorides and bromides, the gap in r²SCAN with a U was up to 1.5 eV too narrow.", "r²SCAN+U+rVV10 can choose the wrong magnetic order, or give one to a crystal that really has none.", "A U can give moments to a compound with one d electron that really has none, as it does the metal SrVO₃, and VO₂, whose ions really pair.", "With a U, an order of the d orbitals can distort a crystal far more than it really does."], "caution": "The crystal's structure or ground state is in some doubt; see the notes after the results.", "structure": {"cell": {"a": 6.972, "b": 12.233, "c": 17.652}, "sites": [["Rb", "4a", 0, 0.0071, 0], ["Rb", "4a", 0, 0.3246, 0.3247], ["Rb", "4a", 0, 0.3365, 0.6774], ["Ti", "4a", 0, 0.3373, 0.0951], ["Ti", "4a", 0, 0.3428, 0.9085], ["Cl", "4a", 0, 0.1707, 0.1634], ["Cl", "4a", 0, 0.1785, 0.838], ["Cl", "4a", 0, 0.4986, 0.0048], ["Cl", "8b", 0.2375, 0.2592, 0.0004], ["Cl", "8b", 0.245, 0.4253, 0.8386], ["Cl", "8b", 0.2481, 0.0867, 0.6632]], "relaxed_in": "r²SCAN+U+rVV10 (U = 1.4 eV on Ti)", "starting_structure": "a calculated one from the Materials Cloud three-dimensional crystals database, as copied in the data set Massive Atomic Diversity"}, "values": {"refractive_index_at_long_wavelengths": 1.77, "electronic_permittivity": 3.15, "refractive_index_at_589_nm": 1.82, "refractive_index_at_589_nm_by_polarisation": {"along a": 1.82, "along b": 1.8, "along c": 1.85}, "birefringence_at_long_wavelengths": 0.025, "birefringence_at_589_nm": 0.046, "abbe_number": null, "onset_of_direct_absorption_at_1_per_μm_eV": 2.64, "onset_above_band_gap_eV": 0.17, "onset_of_direct_absorption_at_10_per_μm_eV": 4.71, "direct_absorption_at_589_nm_per_μm": 0, "efficiency_of_an_ideal_solar_cell_0.5_μm_thick_by_direct_absorption_percent": 6.8}, "ground_state": {"method": "r²SCAN+U+rVV10", "program": "dft", "energy_above_hull_meV_per_atom": 0, "magnetic_order": "ferromagnetic", "kind_of_order_is_decided_in_this_method": false}, "notes_on_the_results": {"notes": ["Every transition is moved up by 0.96 eV, which makes the least direct gap 2.47 eV, as in HSE06. That is also its band gap, to within 0.02 eV.", "The transition across r²SCAN+U+rVV10's least direct gap, at the zone-boundary point k = (0, 1, 0), is forbidden or nearly so: its Kane energy 2|p|²/m is under 0.01 eV. The first transition at that point whose mean Kane energy is 1 eV or more lies 2.89 eV higher.", "Some polarisation reaches 1 per μm at 2.60 eV, and at 2.75 eV all of them do, a spread of 0.15 eV. By axis, it is first reached at 2.66 eV along a, 2.75 eV along b and 2.60 eV along c.", "Up to 9 eV, the mean ε₂, smoothed, has peaks of 0.38 at 2.8 eV, 2.9 at 7.0 eV and 2.2 at 7.8 eV.", "The mean index rises by 0.0720 from 656 to 486 nm, for an Abbe number of 11.4, which doesn't count, since the crystal absorbs at or near those wavelengths.", "Sunlight (AM1.5G) offers 6.6 mA/cm² above the band gap of 2.47 eV, of which a film 500 nm thick on a mirror, with no reflection at its front, absorbs 3.4. With only the radiative loss of a perfect absorber with that gap, a film's efficiency would be 6.8%.", "The remaining notes are on the crystal's structure and ground state.", "The crystal's relaxation began in space group P6_3/mmc with 28 atoms in the primitive cell, and didn't keep that symmetry.", "The magnetic order is undecided, since the lowest states are too close to rank with confidence.", "The gap depends on the order: in r²SCAN+U+rVV10 and on the same k-points, another state, with opposed spins and no net moment, has a gap that is 0.05 eV wider."]}, "run_times": {"this_property": ["HSE06 single point with band energies (28 atoms, 12 k-points, bands at 4 k-points, spin-polarised): 72 s on 32 vCPUs (AMD EPYC).", "r²SCAN+U+rVV10 single point with independent-particle optics, 2 runs (28 atoms, 81 k-points, spin-polarised): 3.4 min (1 k-point for the optics, 70 empty bands) and 48 min (155 empty bands) on 16 vCPUs (AMD EPYC).", "Together these used 14 vCPU-hours."]}}